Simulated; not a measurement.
{"formula": "YbRh6As4", "space_group": "P-6m2", "property": "a calculation that gave no result", "of": {"calculation": "harmonic phonons", "settings": {"functional": "r2SCAN", "listed": true, "wide": true}}, "method": {"name": "harmonic phonons, for the crystal as relaxed in r²SCAN", "program": "dft"}, "notes": ["The remaining notes are on the crystal's structure and ground state.", "r²SCAN binds trivalent Yb too weakly, by about 0.6 eV for each Yb atom beyond its usual error, and divalent YbCl₂ by 0.4, in our tests against measurement. It also puts Yb's filled 4f levels too high, which narrows the gap of a compound of divalent Yb or closes it."], "caution": "The crystal's structure or ground state is in some doubt; see the notes after the results.", "structure": {"cell": {"a": 7.221, "c": 3.773}, "sites": [["Yb", "1a", 0, 0, 0], ["Rh", "3j", 0.5344, 0.4656, 0], ["Rh", "3k", 0.1992, 0.8008, 0.5], ["As", "1c", "1/3", "2/3", 0], ["As", "3k", 0.8122, 0.1878, 0.5]], "relaxed_in": "r²SCAN", "starting_structure": "a measured one from the Crystallography Open Database"}, "ground_state": {"method": "r²SCAN", "program": "dft", "energy_above_hull_meV_per_atom": 0, "magnetic_order": "ferromagnetic", "kind_of_order_is_decided_in_this_method": false}, "notes_on_the_results": {"notes": ["It was stopped before it finished.", "The remaining notes are on the crystal's structure and ground state.", "The magnetic order is undecided, since the lowest states are too close to rank with confidence. DFT often gives a metal weak moments that the real one lacks, so this one's may not be real.", "Spin–orbit coupling takes the ground state's density of states at the Fermi level from 0.74 to 1.11 per eV per atom. So large a change may come from a sharp peak, and is then unreliable."]}, "run_times": {"this_calculation": ["r²SCAN single point, 4 runs (spin-polarised): from 2.6 min (11 atoms, 672 k-points) to 2.0 h (22 atoms, 384 k-points) on 16 vCPUs (Intel Xeon), summing to 2.3 h.", "r²SCAN single point, 8 runs (11 atoms, 768 k-points, spin-polarised): 15 to 41 min each on 32 vCPUs, summing to 3.5 h.", "r²SCAN single point, with its SCF unconverged, 53 runs (spin-polarised): from 22 min (11 atoms, 768 k-points) to 3.5 h (22 atoms, 384 k-points) on 16 vCPUs, summing to 78 h.", "r²SCAN single point, with its SCF unconverged, 16 runs (44 atoms, 192 k-points, spin-polarised): 69 min to 3.3 h each on 32 vCPUs, summing to 32 h.", "r²SCAN single point, out of memory, 10 runs (spin-polarised): from 1 s to 1 s (both of those: 22 atoms, 384 k-points) on 32 vCPUs, summing to 10 s.", "Together these used 2417 vCPU-hours."]}}